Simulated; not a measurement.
{"material": "amorphous SiO₂/largely crystalline HfO₂ with an oxide layer of 75% Gd and 25% Th", "family": "dipole layers between amorphous silica and largely crystalline hafnia", "design": {"dopant": "Gd", "codopant": "Th", "share": 25}, "added_cations_1e14_per_cm2": {"Gd": 5.44, "Th": 1.81}, "method": "Learned potentials made this structure. NEP89 quenched the two films, and PET-MAD relaxed them, and then, with every mass set to 25 u, melted the middle of the stack at 5000 K, held it at 3200 K for 4.5 ps, cooled it to 1400 K in 9 ps and then to 100 K, and relaxed it. r²SCAN in VASP at 420 eV (PAW, Γ point, dipole correction) then relaxed it for up to 12 steps, towards 0.12 eV/Å. Atoms tagged 0 stayed where the potentials put them, and those tagged 2 moved as one body. A threshold shift is the vacuum step of a blank, which is the same stack with a layer of HfO₂, less this stack's. The learned potential is poor for open 4f shells, so it melted Y in place of Gd, and only the DFT relaxation tells the two apart. There Gd is trivalent, with its 4f electrons held in the core, so their levels are left out of the gap. Our DFT code has no PAW file of Eu, Gd or Yb with 4f in the core, so VASP calculated these cells. The undoped ones are our DFT code's.", "check_against_measurements": "This method missed its check: for six elements, differences between mean shifts were 0.32 V off, where 0.25 was allowed and predicting no change gives 0.44. That supports a large change's direction, and not its size. The other quantities are unchecked. Measured with Gd alone, in other stacks: about −0.35 V from a cap of unknown dose, though +0.11 V without the gate's silicon overlayer (Caraveo-Frescas et al., Applied Physics Letters, 2012). No measured shift was compared for Th.", "limits": "There is no silicon channel, gate metal or fixed charge, and the layer was put at the interface by hand. The potentials have no explicit long-range electrostatics. PET-MAD's energies favour large dipoles more than r²SCAN's do, so it probably exaggerates differences between layers. The slab's free faces can set its gap. The melt's height is fixed by an assumed volume for each oxide, which the added thickness mostly repeats.", "note": "This is one small glass. Its step scatters from glass to glass by 0.6 to 1.2 V, depending on the layer, so only the mean of many is a prediction. A state's shares are of its weight inside VASP's PAW spheres, and another division would give other shares.", "zero_of_the_shifts": "The blank only adds HfO₂ to HfO₂, which should shift nothing, yet its vacuum step lies 0.26 ± 0.05 V from that of the stack with no layer, for an unknown cause. So the zero of these shifts is unsure by about that much, and those from the blank were mostly more negative than the measured ones.", "threshold_shift_of_all_cells_V": {"mean": -0.355, "standard_error": 0.073, "cells": 128, "mean_from_the_stack_with_no_layer": -0.09}, "r2SCAN": {"vacuum_step_hafnia_less_silica_eV": -0.688, "slab_gap_eV": 4.237, "highest_filled_state_shares": {"Si": 0.0, "O": 0.91, "Hf": 0.04, "Gd": 0.03, "Th": 0.02}, "lowest_empty_state_shares": {"Si": 0.0, "O": 0.18, "Hf": 0.75, "Gd": 0.07, "Th": 0.0}, "threshold_shift_V": -1.107, "largest_force_left_eV_per_angstrom": 0.577, "dopants": {"Gd": {"effective_coordination_number": 5.09, "oxygen_bond_angstrom": 2.271, "share_of_its_oxygens_on_Si": 0.28, "share_of_its_oxygens_on_Hf": 0.76}, "Th": {"effective_coordination_number": 5.7, "oxygen_bond_angstrom": 2.3, "share_of_its_oxygens_on_Si": 0.25, "share_of_its_oxygens_on_Hf": 0.67}}, "Si_O_Si_bridges": 43, "oxygens_on_one_Si": 9, "O_O_bonds": 0}, "structure_from_the_learned_potentials": {"cell_angstrom": [10.5, 10.5, 29.0], "elements": "Si O O Si O O Si O O O O O O O O O O O Si Si O Si O O O O Si Si O O Si O O Si Si O Si O Si Si O O O O Si Si O O O O O O O Si Si O O O Si Si Si O O Si O O O Si O O O Si O O O O Hf O O O O Hf O O O O Hf O O O O O O Hf O Hf O O Hf O O O O Hf Hf Hf Hf Hf O Hf Hf Hf Hf O Hf Hf Hf O Hf O O O O Hf O Hf O O O O O O O O O O Hf O O Hf O Hf O O Gd O O Gd Gd O O O Gd O O Gd Th O Gd Th O O O O O", "tags": "001001101000110110010000100110111011001001111000011011011100100101110101111211211112112222121222212212221121211121221122111221112212122211222112111111111111111111111", "positions_angstrom": [[9.808, 4.388, 5.928], [6.827, 3.411, 7.722], [5.496, 5.671, 12.271], [0.954, 9.727, 6.376], [6.502, 7.398, 5.38], [4.959, 6.548, 9.683], [2.976, 4.486, 9.077], [2.878, 5.903, 8.284], [8.363, 7.499, 9.742], [0.759, 0.532, 5.39], [5.803, 4.938, 5.932], [9.678, 7.114, 7.384], [3.619, 4.562, 10.74], [6.098, 0.392, 11.953], [9.866, 4.404, 7.543], [3.307, 8.39, 9.335], [0.942, 0.512, 9.95], [4.779, 7.23, 7.217], [6.358, 0.833, 6.364], [10.082, 10.374, 10.547], [8.28, 4.0, 5.534], [10.03, 7.358, 5.821], [0.396, 3.266, 5.436], [7.738, 0.859, 7.263], [6.28, 4.419, 10.066], [0.888, 8.255, 5.695], [6.811, 3.658, 6.126], [9.65, 7.221, 10.716], [2.857, 10.015, 11.352], [4.859, 0.7, 7.08], [10.378, 4.413, 9.154], [4.683, 8.263, 11.785], [7.601, 2.62, 11.766], [3.263, 0.778, 7.514], [5.832, 3.31, 8.962], [10.314, 5.89, 9.928], [3.914, 7.117, 8.56], [10.159, 9.804, 7.398], [6.203, 1.842, 11.391], [6.037, 6.415, 6.575], [4.265, 3.652, 8.541], [7.814, 9.864, 17.634], [5.95, 1.922, 9.773], [1.478, 3.929, 9.152], [3.521, 3.273, 12.007], [0.844, 1.93, 6.241], [7.196, 6.24, 7.734], [6.655, 10.052, 5.383], [10.175, 5.834, 5.254], [2.584, 2.132, 11.362], [9.261, 6.833, 12.234], [2.39, 1.992, 6.804], [2.333, 7.296, 11.616], [2.447, 0.77, 10.447], [7.415, 8.677, 5.777], [10.276, 8.775, 10.798], [9.643, 3.308, 10.157], [3.309, 0.978, 9.11], [9.21, 0.554, 7.91], [8.287, 7.394, 8.152], [9.241, 2.56, 11.599], [6.299, 2.237, 5.519], [8.869, 8.301, 5.133], [3.271, 8.45, 11.025], [10.222, 1.77, 7.44], [10.165, 8.096, 14.552], [9.724, 0.924, 11.778], [5.228, 5.413, 10.744], [7.6, 8.695, 7.419], [8.932, 0.256, 9.466], [2.43, 9.941, 7.044], [8.898, 7.606, 13.699], [6.48, 7.8, 19.62], [1.25, 0.77, 18.048], [5.771, 7.952, 16.737], [6.333, 9.124, 23.856], [2.414, 3.877, 15.477], [3.932, 8.314, 18.888], [2.835, 9.127, 23.858], [1.712, 7.225, 18.008], [4.98, 5.672, 17.932], [1.988, 9.298, 18.472], [2.262, 4.487, 17.49], [4.579, 6.722, 21.853], [6.311, 5.346, 20.315], [7.848, 8.779, 13.381], [4.578, 2.724, 23.43], [9.831, 6.686, 23.815], [1.081, 9.446, 22.045], [2.831, 3.872, 23.867], [10.494, 9.012, 18.096], [6.329, 1.431, 23.801], [2.708, 0.046, 20.151], [2.832, 0.061, 22.324], [1.074, 1.476, 21.845], [6.333, 0.062, 22.328], [4.577, 1.471, 21.844], [4.688, 0.288, 17.897], [9.833, 0.066, 22.331], [9.833, 9.129, 23.862], [9.865, 5.76, 20.164], [4.582, 9.444, 22.039], [8.082, 1.475, 21.848], [4.583, 7.978, 23.434], [1.116, 1.772, 19.765], [4.497, 1.105, 19.729], [1.079, 2.724, 23.435], [6.112, 9.266, 18.252], [6.326, 3.873, 23.857], [1.07, 5.445, 18.94], [8.018, 6.334, 19.558], [6.65, 5.979, 16.644], [8.084, 7.978, 23.435], [6.187, 0.128, 20.153], [6.33, 5.312, 22.334], [2.83, 5.313, 22.34], [4.709, 6.731, 19.775], [2.541, 5.852, 15.179], [1.082, 7.98, 23.44], [9.829, 1.433, 23.805], [0.323, 3.46, 19.112], [8.155, 7.032, 17.64], [3.001, 2.605, 19.614], [9.831, 5.316, 22.341], [8.085, 6.724, 21.852], [9.492, 0.282, 18.01], [10.023, 0.472, 20.091], [7.786, 4.636, 18.498], [8.082, 4.198, 22.047], [8.086, 9.447, 22.042], [3.054, 5.406, 19.954], [2.832, 6.685, 23.811], [10.331, 5.486, 17.376], [2.827, 1.431, 23.795], [1.081, 4.199, 22.053], [6.335, 6.682, 23.805], [3.621, 0.785, 16.114], [2.697, 9.474, 16.632], [4.577, 4.195, 22.042], [8.08, 2.726, 23.434], [9.829, 3.875, 23.867], [3.958, 3.89, 18.383], [9.678, 1.233, 16.176], [1.077, 6.727, 21.857], [3.612, 7.356, 16.438], [7.484, 4.229, 15.841], [5.502, 2.775, 19.17], [6.969, 4.788, 13.806], [7.458, 2.934, 19.972], [9.818, 3.163, 12.946], [5.068, 2.819, 12.131], [8.132, 6.444, 14.601], [3.501, 6.446, 13.284], [2.284, 1.682, 14.888], [5.042, 0.424, 14.924], [10.123, 7.467, 16.629], [9.318, 3.521, 17.004], [3.929, 2.83, 16.625], [0.204, 1.633, 14.344], [5.701, 9.324, 13.528], [3.028, 4.028, 13.307], [8.49, 2.003, 18.457], [3.991, 8.152, 14.45], [0.494, 3.547, 15.368], [5.458, 5.726, 15.03]]}, "structure_after_r2SCAN": {"cell_angstrom": [10.5, 10.5, 29.0], "elements": "Si O O Si O O Si O O O O O O O O O O O Si Si O Si O O O O Si Si O O Si O O Si Si O Si O Si Si O O O O Si Si O O O O O O O Si Si O O O Si Si Si O O Si O O O Si O O O Si O O O O Hf O O O O Hf O O O O Hf O O O O O O Hf O Hf O O Hf O O O O Hf Hf Hf Hf Hf O Hf Hf Hf Hf O Hf Hf Hf O Hf O O O O Hf O Hf O O O O O O O O O O Hf O O Hf O Hf O O Gd O O Gd Gd O O O Gd O O Gd Th O Gd Th O O O O O", "tags": "001001101000110110010000100110111011001001111000011011011100100101110101111211211112112222121222212212221121211121221122111221112212122211222112111111111111111111111", "positions_angstrom": [[9.808, 4.388, 5.928], [6.827, 3.411, 7.722], [5.681, 5.56, 12.165], [0.954, 9.727, 6.376], [6.502, 7.398, 5.38], [4.972, 6.482, 9.64], [2.985, 4.49, 9.08], [2.878, 5.903, 8.284], [8.382, 7.495, 9.742], [0.759, 0.532, 5.39], [5.803, 4.938, 5.932], [9.678, 7.114, 7.384], [3.649, 4.55, 10.712], [6.072, 0.228, 11.829], [9.866, 4.404, 7.543], [3.411, 8.447, 9.298], [0.97, 0.47, 9.947], [4.779, 7.23, 7.217], [6.358, 0.833, 6.364], [10.089, 10.438, 10.578], [8.28, 4.0, 5.534], [10.03, 7.358, 5.821], [0.396, 3.266, 5.436], [7.738, 0.859, 7.263], [6.325, 4.328, 9.999], [0.888, 8.255, 5.695], [6.811, 3.658, 6.126], [9.697, 7.262, 10.69], [2.979, 10.067, 11.323], [4.859, 0.7, 7.08], [10.393, 4.446, 9.133], [4.821, 8.252, 11.725], [7.536, 2.446, 11.518], [3.263, 0.778, 7.514], [5.814, 3.233, 8.929], [10.35, 5.926, 9.914], [3.914, 7.117, 8.56], [10.159, 9.804, 7.398], [6.132, 1.674, 11.264], [6.037, 6.415, 6.575], [4.265, 3.652, 8.541], [7.991, 10.19, 17.401], [5.881, 1.801, 9.64], [1.481, 3.943, 9.126], [3.526, 3.257, 11.952], [0.844, 1.93, 6.241], [7.196, 6.24, 7.734], [6.655, 10.052, 5.383], [10.175, 5.834, 5.254], [2.47, 2.18, 11.344], [9.342, 6.876, 12.241], [2.39, 1.992, 6.804], [2.432, 7.344, 11.519], [2.46, 0.796, 10.448], [7.415, 8.677, 5.777], [10.25, 8.83, 10.818], [9.611, 3.361, 10.086], [3.293, 1.023, 9.096], [9.21, 0.554, 7.91], [8.287, 7.394, 8.152], [9.127, 2.637, 11.497], [6.299, 2.237, 5.519], [8.869, 8.301, 5.133], [3.399, 8.505, 10.995], [10.222, 1.77, 7.44], [10.517, 8.579, 14.242], [9.812, 1.087, 11.761], [5.3, 5.338, 10.673], [7.6, 8.695, 7.419], [8.949, 0.298, 9.478], [2.43, 9.941, 7.044], [9.204, 7.966, 13.586], [6.66, 8.115, 19.332], [1.441, 1.084, 17.805], [5.95, 8.42, 16.444], [6.546, 9.462, 23.553], [2.506, 4.029, 15.31], [4.098, 8.602, 18.644], [3.048, 9.465, 23.555], [1.86, 7.523, 17.804], [5.188, 6.016, 17.574], [2.137, 9.615, 18.288], [2.362, 4.684, 17.292], [4.793, 7.059, 21.551], [6.514, 5.669, 20.018], [8.065, 8.996, 13.169], [4.791, 3.061, 23.127], [10.045, 7.023, 23.512], [1.295, 9.784, 21.742], [3.045, 4.21, 23.564], [10.66, 9.336, 17.918], [6.542, 1.768, 23.498], [2.918, 0.383, 19.881], [3.045, 0.399, 22.021], [1.287, 1.814, 21.542], [6.547, 0.4, 22.025], [4.791, 1.809, 21.541], [4.836, 0.591, 17.657], [10.046, 0.403, 22.028], [10.046, 9.467, 23.56], [10.051, 6.094, 19.89], [4.796, 9.782, 21.736], [8.295, 1.812, 21.546], [4.797, 8.315, 23.131], [1.315, 2.11, 19.494], [4.677, 1.469, 19.442], [1.292, 3.061, 23.132], [6.289, 9.632, 18.033], [6.54, 4.21, 23.554], [1.241, 5.733, 18.689], [8.219, 6.661, 19.275], [6.902, 6.487, 16.266], [8.298, 8.316, 23.132], [6.37, 0.479, 19.858], [6.543, 5.65, 22.031], [3.044, 5.651, 22.037], [4.931, 7.033, 19.484], [2.889, 5.957, 15.086], [1.296, 8.318, 23.137], [10.043, 1.771, 23.502], [0.448, 3.76, 18.879], [8.344, 7.415, 17.4], [3.189, 2.935, 19.32], [10.045, 5.653, 22.038], [8.298, 7.062, 21.55], [9.661, 0.596, 17.792], [10.218, 0.818, 19.833], [8.019, 4.977, 18.22], [8.296, 4.536, 21.745], [8.299, 9.784, 21.739], [3.284, 5.71, 19.642], [3.045, 7.022, 23.508], [10.509, 5.791, 17.137], [3.041, 1.768, 23.493], [1.294, 4.537, 21.75], [6.548, 7.02, 23.502], [3.744, 1.038, 15.906], [2.807, 9.771, 16.457], [4.79, 4.533, 21.74], [8.293, 3.064, 23.132], [10.042, 4.212, 23.564], [4.135, 4.229, 18.088], [9.837, 1.497, 15.965], [1.291, 7.064, 21.554], [3.744, 7.668, 16.294], [7.625, 4.648, 15.516], [5.664, 3.111, 18.831], [7.581, 5.231, 13.458], [7.628, 3.262, 19.699], [9.472, 3.453, 12.826], [4.996, 2.65, 11.97], [8.638, 6.873, 14.675], [3.746, 6.534, 13.158], [2.35, 1.896, 14.726], [5.123, 0.588, 14.71], [10.348, 7.807, 16.379], [9.435, 3.86, 16.736], [4.059, 3.079, 16.388], [0.266, 1.851, 14.117], [5.821, 9.308, 13.568], [3.099, 4.101, 13.216], [8.656, 2.316, 18.168], [3.919, 8.404, 14.26], [0.568, 3.826, 15.062], [5.991, 6.565, 14.52]]}, "run_times": ["melt and quench of 2 cells with the learned potential PET-MAD, 64 runs (165 atoms): 2,091 to 6,829 s each on 4 vCPUs (AMD EPYC, Intel Xeon).", "r²SCAN relaxation in VASP, 128 runs (165 atoms): 1,042 to 4,880 s each on 16 vCPUs (AMD EPYC, Intel Xeon).", "HSE06 single point in VASP, 4 runs (165 atoms): 1,781 to 2,546 s each on 16 vCPUs (AMD EPYC)."]}